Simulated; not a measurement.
{"formula": "Pt8Zn2As", "space_group": "P4/mmm", "property": "optical response and colour of a metal", "method": {"name": "r²SCAN", "program": "dft", "known_error": "In our tests on 21 metals, its reflectance near 633 nm missed the measured one by 4 percentage points in the median, but by 19 to 28 in copper, TiN and AuAl₂, and in an earlier test by 38 in VN."}, "notes": ["The spectrum is that of independent particles, without local fields or spin–orbit coupling. The free electrons' damping isn't calculated, but taken as 0.1 eV. The transitions between bands are smeared by 0.1 eV, and their lifetimes, which would smooth peaks and dips, are left out.", "A reflectance is a flat surface's at normal incidence, and the colour is that of its mirror reflection in daylight. They and ε are means over polarisations. The film is free-standing and has that mean ε, and the sunlight is AM1.5G. The sphere is far smaller than the wavelength, and a value for a range is a mean over photon energy.", "The lowest plasmon is taken as the first energy at which ε₁ rises through zero with an ε₂ under 2, or under 5 if that zero is sharp. The strongest peak of energy loss can lie far higher. Over 8 eV ε₁ often grazes zero, so the plasmon can be many eV wide, and another zero could have counted. Its energy hasn't been tested against measurement."], "structure": {"cell": {"a": 3.907, "c": 11.069}, "sites": [["Pt", "2e", 0, 0.5, 0.5], ["Pt", "2g", 0, 0, 0.3254], ["Pt", "4i", 0, 0.5, 0.1465], ["Zn", "2h", 0.5, 0.5, 0.3229], ["As", "1a", 0, 0, 0]], "relaxed_in": "r²SCAN", "starting_structure": "a guess, made by putting other elements into another crystal's structure, and relaxing or resizing it with learned potentials"}, "values": {"unscreened_plasma_energy_of_free_electrons_eV": 4.65, "least_unscreened_plasma_energy_over_polarisations_eV": 4.38, "polarisation_of_plasmon_and_onset": "none, as they are those of the mean ε", "lowest_plasmon_eV": 23.48, "interband_onset_eV": null, "reflectance_percent": {"450 nm": 65, "550 nm": 66, "633 nm": 68, "650 nm": 68}, "permittivity_at_633_nm": {"ε1": -12, "ε2": 33}, "interband_ε2": {"0.5 eV": 69, "0.75 eV": 37, "1 eV": 28, "1.25 eV": 43, "1.5 eV": 52, "2 eV": 32, "3 eV": 13, "5 eV": 6.1}, "plasmonic_quality_−ε1/ε2_at_633_nm": 0.35, "colour_CIELAB": {"L*": 85, "a*": 0, "b*": 1, "C*": 1}, "sunlight_absorbed_by_an_opaque_piece_percent": 33, "daylight_through_a_10_nm_film_percent": 14, "width_of_hyperbolic_range_eV": 0.0, "absorption_of_a_small_sphere_in_water_um2_per_um3": {"400 to 700 nm": 12, "700 to 1350 nm": 3.2}, "mean_interband_ε2_from_800_to_2500_nm": 42}, "ground_state": {"method": "r²SCAN", "program": "dft", "energy_above_hull_meV_per_atom": 7, "magnetic_order": "none"}, "notes_on_the_results": {"notes": ["The free electrons' plasma energy is 4.65 eV (4.8 across c and 4.4 along c). The mean ε₁ first rises through zero at 0.99 eV, but with an ε₂ of 31 that is too damped to count as a plasmon. The lowest zero that is sharp, or has little loss, is the plasmon at 23.48 eV.", "Up to 8 eV, the mean ε₂ of the transitions between bands has a local peak of 53 at 1.5 eV. It is already over 1 at 0.3 eV, the lowest energy that is looked at, so no onset is given. A clear window, in which it stays under 1 just above the plasmon, is looked for only where the plasmon lies under 5 eV.", "The absorption of a small sphere of it in water has no strong, clear peak between 0.5 and 5 eV, but rises to 73 μm² per μm³ by 5 eV. The sphere's plasmon needs ε₁ near −3.5 and a small ε₂.", "From 6.97 eV to 7.16 eV, ε₁ is negative for one polarisation and positive for another, and that is the widest of several such stretches. But to count as hyperbolic it has to be larger in size than ε₂ in both, and no such range is 0.05 eV wide. Within that stretch it comes nearest at 7.10 eV, where ε is −0.25 + 5.6i across c and 0.30 + 6.3i along c."]}, "run_times": {"this_property": ["r²SCAN single point with independent-particle optics (11 atoms, 384 k-points, 192-point k-mesh for the optics, 185 bands, k·p interpolation between the k-points): 1.9 min on 4 vCPUs (AMD EPYC)."]}}